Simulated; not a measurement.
{"formula": "Mg5Ag4", "space_group": "I4/mmm", "property": "plasma frequency and Fermi velocity", "method": {"name": "r²SCAN", "program": "The DFT code and BoltzTraP2 26.3.1", "known_error": "In our tests on 28 metals, its plasma frequencies missed the measured ones by 13% in the median and were mostly too high, most of all in the magnets Fe and FeSn, at 1.7 and 2.6 times the measured."}, "notes": ["BoltzTraP2 interpolated the bands from 2112 irreducible k-points. The sums over the Fermi surface are at 300 K, without spin–orbit coupling. The plasma frequency is Drude's, unscreened. All electrons are taken to have one mean free path λ, which isn't calculated. Correlations that make electrons heavier are left out."], "structure": {"cell": {"a": 9.783, "c": 3.505}, "sites": [["Mg", "2a", 0, 0, 0], ["Mg", "8i", 0.3197, 0, 0], ["Ag", "8h", 0.3329, 0.3329, 0]], "relaxed_in": "r²SCAN", "starting_structure": "a calculated one from the Alexandria database"}, "values": {"plasma_frequency_eV": 7.07, "rms_fermi_velocity_1e5_m_per_s": 11.5, "resistivity_times_mean_free_path_1e-16_ohm_m2": 11.7, "lowest_plasma_frequency_eV": 6.96, "highest_plasma_frequency_eV": 7.3, "resistivity_times_mean_free_path_along_best_axis_1e-16_ohm_m2": 11.4, "resistivity_times_mean_free_path_along_worst_axis_1e-16_ohm_m2": 11.8}, "ground_state": {"method": "r²SCAN", "program": "dft", "energy_above_hull_meV_per_atom": 46, "magnetic_order": "none"}, "notes_on_the_results": {"notes": ["The plasma frequency is 6.96 eV in the ab plane and 7.30 along c, with a root mean square of 7.07. On their own k-mesh, these sums have 0.27 states per eV and atom at the Fermi level.", "The resistivity times λ is 11.8 × 10⁻¹⁶ Ω m² in the ab plane and 11.4 along c, with a harmonic mean of 11.7.", "The remaining notes are on the crystal's structure and ground state.", "Another structure of this formula, one from Alexandria in space group P6_3/mcm, lies 9 meV per atom below the crystal."]}, "run_times": {"this_property": ["r²SCAN single point with band energies (9 atoms, 375 k-points, bands at 78 k-points): 26 s on 4 vCPUs (Intel Xeon).", "r²SCAN single point with band energies, 9 runs (9 atoms, 375 k-points): from 5 s (bands at 357 k-points) to 38 s (bands at 1,056 k-points) on 16 vCPUs, summing to 2.4 min.", "BoltzTraP2, band interpolation and Boltzmann transport, 5 runs (9 atoms, 5 bands): from 8 s (357 irreducible k-points) to 37 s (2,112 irreducible k-points) on 4 vCPUs (AMD EPYC), summing to 80 s.", "Together these used 45 vCPU-minutes."]}}